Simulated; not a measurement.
{"formula": "MnSiO3", "space_group": "P-1", "property": "vacancy", "of": {"defect": "O vacancy", "site": ["O", "2i", 0.1858, 0.4511, 0.9032], "charge": 0}, "method": {"name": "r²SCAN+U (U = 1.7 eV on Mn) supercell, relaxed in a fixed cell", "program": "dft"}, "notes": ["It is in a ferrimagnetic supercell of 100 atoms that repeats every 9.8 Å.", "With a U, the energy of elemental O has a shift that is fitted to measured formation enthalpies.", "In the compound the chemical potential of O is at most its element's, and wherever it is lower, the vacancy costs less by as much.", "Only the neutral defect was calculated, though in a crystal with a gap a charged one may cost less.", "An element's sites are numbered in the order in which the structure lists them.", "The remaining notes are on the crystal's structure and ground state.", "In our tests on oxides of divalent Mn or Ni, the gap in r²SCAN with a U was mostly too narrow, by up to 1.8 eV.", "r²SCAN+U can choose the wrong magnetic order, or give one to a crystal that really has none."], "caution": "Some of these results are doubtful; see the notes after them.", "values": {"formation_energy_with_its_atom_put_in_its_element_eV": 5.46, "element_as": "O₂'s fitted energy", "change_of_net_moment_muB": 0.0}, "structure": {"cell": {"a": 6.706, "b": 7.642, "c": 11.86, "alpha": 105.6, "beta": 92.3, "gamma": 94.4}, "sites": [["Mn", "2i", 0.0285, 0.1229, 0.1467], ["Mn", "2i", 0.1296, 0.316, 0.4455], ["Mn", "2i", 0.1851, 0.5089, 0.7292], ["Mn", "2i", 0.2004, 0.6986, 0.0278], ["Mn", "2i", 0.3464, 0.9657, 0.2925], ["Si", "2i", 0.1507, 0.076, 0.6538], ["Si", "2i", 0.2456, 0.2545, 0.9091], ["Si", "2i", 0.2989, 0.5486, 0.2662], ["Si", "2i", 0.3628, 0.7404, 0.5335], ["Si", "2i", 0.4967, 0.2237, 0.1226], ["O", "2i", 0.0426, 0.0441, 0.3187], ["O", "2i", 0.0587, 0.1544, 0.9587], ["O", "2i", 0.1063, 0.2515, 0.6107], ["O", "2i", 0.11, 0.4053, 0.2689], ["O", "2i", 0.1858, 0.4511, 0.9032], ["O", "2i", 0.1954, 0.5995, 0.5658], ["O", "2i", 0.2603, 0.6961, 0.1951], ["O", "2i", 0.2664, 0.7982, 0.8704], ["O", "2i", 0.2824, 0.9449, 0.5589], ["O", "2i", 0.2984, 0.1398, 0.7765], ["O", "2i", 0.339, 0.0696, 0.1435], ["O", "2i", 0.3897, 0.6762, 0.3932], ["O", "2i", 0.4196, 0.23, 0.3997], ["O", "2i", 0.4481, 0.2587, 0.9927], ["O", "2i", 0.484, 0.4265, 0.2161]], "relaxed_in": "r²SCAN+U (U = 1.7 eV on Mn)", "starting_structure": "a measured one from the Crystallography Open Database"}, "ground_state": {"method": "r²SCAN+U", "program": "dft", "energy_above_hull_meV_per_atom": 0, "magnetic_order": "ferrimagnetic", "kind_of_order_is_decided_in_this_method": false}, "notes_on_the_results": {"notes": ["Of the sites that DFT relaxed, the cheapest is O5.", "Relaxing moves the nearest atom, Si, by 0.24 Å inwards. The distances that shorten by 0.4 Å or more, to under 3.6 Å, are 1 Mn–Si from 3.35 to 2.66 Å and 1 Mn–O from 4.04 to 3.59 Å.", "The crystal's gap in r²SCAN+U is 3.25 eV, and the vacancy leaves 1.0 electrons in it, about 0.4 eV above the valence band. Further filled levels lie up to about 0.1 eV above the valence band.", "Taken as a simple anion's, the vacancy frees two electrons. A U can hold them on single atoms, so relaxations were started with them on chosen atoms, and with none chosen. In the lowest, no single atom with a U takes up much of them. Every start ended in that state. Other placements may be lower.", "A learned potential (PET-OMat) gave DFT its first guesses, and found no other low minimum by pushing the atoms around this vacancy. Also relaxed: another O5, 0.03 eV higher (its largest move is O's 0.43 Å, its shortest new contact is Mn–Si at 2.67 Å and its highest filled level lies about 0.5 eV above the valence band); O7, 0.09 eV higher (its largest move is O's 0.48 Å and its shortest new contact is Mn–O at 2.29 Å); another O7, 0.10 eV higher (its largest move is O's 0.48 Å and its shortest new contact is Mn–O at 2.29 Å); O11, 0.18 eV higher; another O11, 0.18 eV higher; O12, 0.22 eV higher; another O12, 0.23 eV higher; O15, 0.29 eV higher; another O15, 0.30 eV higher; O10, 0.32 eV higher; O13, 0.32 eV higher; another O10, 0.33 eV higher; and 17 more.", "The remaining notes are on the crystal's structure and ground state.", "The magnetic order is undecided, since the lowest states are too close to rank with confidence.", "The gap depends on the order: in r²SCAN+U and on the same k-points, another state, with opposed spins and no net moment, has a gap that is 0.08 eV wider."]}, "run_times": {"this_property": ["The learned potential PET-OMat, relaxations of a supercell with a vacancy (99 atoms, 30 defect positions): 44 min on 16 vCPUs (AMD EPYC).", "r²SCAN+U relaxation in a fixed cell, 91 runs (8 k-points, spin-polarised): from 98 s to 4.8 min (both of those: 99 atoms, 6 steps) on 16 vCPUs, summing to 3.5 h.", "r²SCAN+U single point, 2 runs (50 atoms, spin-polarised): 62 s (16 k-points) and 2.6 min (36 k-points) on 4 vCPUs.", "r²SCAN+U single point, 4 runs (99 atoms, 18 k-points, spin-polarised): 2.0 to 5.3 min each on 16 vCPUs, summing to 12 min.", "Together these used 71 vCPU-hours.", "Its runs, timed or not, include those on the perfect crystal, but not any shared ones behind its element's energy."]}}